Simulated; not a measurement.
{"formula": "TaNbSi2P2", "space_group": "P4mm", "property": "relaxed structure and formation energy", "method": {"name": "r²SCAN", "program": "dft", "known_error": "On compounds other than oxides and halides in our tests, it missed measured formation enthalpies by 0.06 eV per atom and volumes by 1.6% on average. Its competing phases and elements may have used any of our builds. Put on one zero, their energies agreed within 0.13 meV per atom in nine of ten, but about one magnetic run in fifty ended in another state."}, "notes": ["A learned potential took the relaxation's first steps, and DFT finished it. No distortion of lower symmetry was looked for, except any that an order of spins or orbitals brings, so the crystal may be unstable against one.", "The values with spin–orbit coupling rest on a further run, with no atom moved. All the others leave it out.", "The hull is built from a list of measured and predicted phases of these elements, in the same method. Most of those were relaxed by a learned potential and then loosely by DFT, which in a few left the potential's cell as it was.", "In our tests the cohesive energies of 22 transition metals missed by 0.4 eV per atom on average, and a compound carries its elements' errors in proportion.", "The states at the Fermi level are averaged over about 0.1 eV.", "A label such as P1 counts that element's sites, in the structure's order.", "Our list of phases has no other structure of this formula, so none was compared."], "values": {"formation_energy_eV_per_atom": -0.69, "energy_above_hull_meV_per_atom": 22, "cohesive_energy_eV_per_atom": 5.77, "band_gap_eV": 0.0, "states_at_fermi_level_per_eV_per_atom": 0.24, "unenhanced_sommerfeld_coefficient_mJ_per_K2_per_mol_of_atoms": 0.56, "density_g_per_cm3": 7.17, "volume_Å3_per_atom": 15.13, "magnetic_order": "none", "formation_energy_with_spin_orbit_eV_per_atom": -0.687, "band_gap_with_spin_orbit_eV": 0.0, "states_at_fermi_level_with_spin_orbit_per_eV_per_atom": 0.23, "dimensions_of_bonding": 3, "is_polar": true, "nearest_neighbours_Å": {"Si–Si": 2.42, "Nb–P": 2.62, "Ta–P": 2.62}, "neighbours": {"Ta": "5 P (4 at 2.62 and 1 at 2.65 Å), 4 Si at 2.67 Å and 4 Ta at 3.43 Å", "Nb": "5 P (4 at 2.62 and 1 at 2.66 Å), 4 Si at 2.67 Å and 4 Nb at 3.43 Å", "Si": "4 Si at 2.42 Å, 2 Ta at 2.67 Å and 2 Nb at 2.67 Å", "P1": "4 Nb at 2.62 Å and 1 Ta at 2.65 Å [PNb₄Ta square pyramid]", "P2": "4 Ta at 2.62 Å and 1 Nb at 2.66 Å [PTa₄Nb square pyramid]"}, "lowest_mixture_of_other_formulas": [{"formula": "NbP", "space_group": "I4_1md", "share_of_atoms": 0.333, "formation_energy_eV_per_atom": -1.107, "structure_is_from": "the Materials Project"}, {"formula": "TaP", "space_group": "I4_1md", "share_of_atoms": 0.333, "formation_energy_eV_per_atom": -1.028, "structure_is_from": "the Materials Project"}, {"formula": "Si", "share_of_atoms": 0.333}], "energy_above_that_mixture_meV_per_atom": 22}, "structure": {"cell": {"a": 3.426, "c": 7.733}, "sites": [["Ta", "1a", 0, 0, 0], ["Nb", "1b", 0.5, 0.5, 0.4711], ["Si", "2c", 0.5, 0, 0.736], ["P", "1a", 0, 0, 0.3422], ["P", "1b", 0.5, 0.5, 0.1274]], "relaxed_in": "r²SCAN", "before_relaxation": {"source": "a calculated one from the Open Quantum Materials Database", "space_group": "P4mm", "cell": {"a": 3.43, "c": 7.768}, "sites": [["Ta", "1a", 0, 0, 0], ["Nb", "1b", 0.5, 0.5, 0.4713], ["Si", "2c", 0.5, 0, 0.7359], ["P", "1a", 0, 0, 0.3414], ["P", "1b", 0.5, 0.5, 0.1283]]}}, "notes_on_the_results": {"notes": ["Through its 5 P, Ta shares edges with 4 Ta and 4 Nb, and corners with 4 Ta (Ta–P–Ta 136°). Through its 5 P, Nb shares edges with 4 Ta and 4 Nb, and corners with 4 Nb (Nb–P–Nb 135°). That count leaves out Si.", "The formation energy is relative to bcc Ta, bcc Nb, diamond Si and black P (measured enthalpies usually start from red P or else from white P, which lies higher).", "The relaxed crystal is itself among the listed phases, one from OQMD.", "No lower state came from starting with parallel spins.", "It has no gap, as the valence and conduction bands overlap, by at least 0.62 eV.", "With spin–orbit coupling it has no gap, as the valence and conduction bands overlap by at least 0.63 eV. Without it there is none, as they overlap by at least 0.62 eV. The two overlaps come from different k-points, so a change in them needn't all be the coupling's."]}, "run_times": {"relaxation_and_ground_state": ["The learned potential PET-MAD, first guess at the structure, which DFT may not use (6 atoms): 12 s on 4 vCPUs (AMD EPYC).", "r²SCAN single point, 5 runs (6 atoms): from 5 s (384 k-points, light settings) to 9 s (968 k-points) on 4 vCPUs (AMD EPYC), summing to 35 s.", "r²SCAN relaxation (6 atoms, 432 k-points, 6 steps): 11 s on 4 vCPUs (AMD EPYC).", "r²SCAN single point with band energies, 3 runs (6 atoms, 486 k-points): from 8 s (bands at 17 k-points) to 14 s (bands at 234 k-points) on 4 vCPUs (AMD EPYC), summing to 32 s.", "r²SCAN single point with band energies (6 atoms, 486 k-points, bands at 681 k-points): 9 s on 16 vCPUs (AMD EPYC).", "r²SCAN single point with density of states (6 atoms, 216 k-points, 1,728-point k-mesh for the density of states): 12 s on 4 vCPUs (AMD EPYC).", "r²SCAN+SOC single point with density of states (6 atoms, 216 k-points, 1,728-point k-mesh for the density of states): 14 s on 16 vCPUs (AMD EPYC).", "r²SCAN+SOC single point with band energies (6 atoms, 216 k-points, bands at 14 k-points): 12 s on 4 vCPUs (AMD EPYC).", "Together these used 14 vCPU-minutes."]}}